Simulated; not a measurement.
{"formula": "MgIn2SnAs4", "space_group": "I-42m", "property": "phonon spectrum", "method": {"name": "harmonic phonons by finite displacements in r²SCAN+rVV10", "program": "The DFT code for the forces and phonopy 4.13 for the dynamical matrices, with our own scripts for the force constants, their interpolation and the sums", "known_error": "In our tests of r²SCAN on insulators without moments, the highest optical frequency at Γ, without any longitudinal shift, was typically 1.3% from the measured one (91 crystals) and the entropy at 298 K 1.2% (62), with nine in ten within about 6 and 4%, but one soft polar mode was 30% too low. Those tests had phonopy's usual interpolation, and not this one, which hasn't been tested against measurement. It's least sure for the softest sound waves, which it can make too stiff or too soft, and so for the displacements, above all in layers, chains or molecules."}, "notes": ["The force constants are from frozen waves at 4 distinct wavevectors, on a superlattice that is at least 12 Å across.", "The LO–TO splitting is from Born charges and ε∞ found by perturbation theory with r²SCAN.", "The optical frequencies at Γ are without the shift of the longitudinal modes.", "The sums over the modes are given whether or not the crystal survives to each temperature, and leave out anharmonicity and thermal expansion.", "An instability between the calculated wavevectors could be missed, as could a weak one to a uniform strain.", "The Debye temperature is that of a Debye spectrum with the same mean frequency, and can lie far from the usual one, which rests on the sound waves.", "Wavevectors q are in the reciprocal axes of the conventional cell.", "The values leave out spin–orbit coupling."], "caution": "The crystal's structure or ground state is in some doubt; see the notes after the results.", "values": {"has_imaginary_modes": false, "highest_frequency_cm-1": 304, "optical_frequencies_at_gamma_cm-1": [58, 58, 64, 84, 84, 92, 174, 174, 178, 181, 186, 195, 212, 212, 223, 223, 223, 226, 287, 287, 296], "highest_longitudinal_frequency_at_gamma_cm-1": 304, "frequencies_at_zone_boundary_cm-1": {"q = (1/2, 1/2, 0)": [40, 41, 49, 49, 50, 63, 73, 85, 130, 145, 166, 172, 196, 206, 208, 209, 213, 219, 224, 224, 225, 286, 288, 297], "q = (1/2, 0, 1/2)": [46, 57, 60, 62, 67, 68, 84, 97, 105, 133, 153, 163, 187, 196, 208, 212, 219, 224, 224, 228, 230, 283, 292, 294], "q = (0, 0, 1)": [48, 48, 51, 52, 52, 63, 63, 72, 98, 121, 188, 188, 196, 197, 211, 211, 214, 224, 226, 226, 228, 287, 287, 301]}, "dispersion_cm-1": {"(ζ, 0, 0)": {"ζ = 0": [0, 0, 0, 58, 58, 64, 84, 84, 92, 174, 174, 178, 181, 186, 195, 212, 219, 223, 223, 226, 230, 287, 296, 298], "ζ = 1/4*": [30, 32, 50, 60, 67, 68, 74, 81, 99, 159, 160, 179, 182, 192, 196, 212, 220, 223, 225, 226, 230, 287, 292, 297], "ζ = 1/2*": [49, 52, 52, 58, 69, 74, 81, 98, 105, 141, 141, 174, 179, 203, 204, 213, 219, 223, 224, 228, 230, 284, 291, 294], "ζ = 3/4*": [51, 53, 53, 58, 59, 66, 71, 82, 107, 126, 161, 183, 188, 210, 211, 213, 215, 220, 222, 228, 228, 287, 290, 294], "ζ = 1": [48, 48, 51, 52, 52, 63, 63, 72, 98, 121, 188, 188, 196, 197, 211, 211, 214, 224, 226, 226, 228, 287, 287, 301]}, "(ζ, ζ, 0)": {"ζ = 0": [0, 0, 0, 58, 58, 64, 84, 84, 92, 174, 174, 178, 181, 186, 195, 212, 219, 223, 223, 226, 230, 287, 296, 298], "ζ = 1/8*": [18, 25, 40, 59, 62, 67, 76, 81, 98, 165, 167, 182, 183, 188, 195, 212, 221, 221, 223, 226, 231, 287, 293, 298], "ζ = 1/4*": [32, 46, 55, 61, 64, 70, 71, 78, 104, 157, 164, 173, 183, 196, 199, 212, 221, 223, 224, 224, 231, 287, 290, 295], "ζ = 3/8*": [40, 50, 51, 54, 62, 63, 67, 85, 117, 154, 165, 169, 190, 203, 204, 211, 218, 222, 224, 224, 227, 288, 289, 294], "ζ = 1/2": [40, 41, 49, 49, 50, 63, 73, 85, 130, 145, 166, 172, 196, 206, 208, 209, 213, 219, 224, 224, 225, 286, 288, 297]}, "(0, 0, ζ)": {"ζ = 0": [0, 0, 0, 58, 58, 64, 84, 84, 92, 174, 174, 178, 181, 189, 195, 212, 212, 223, 223, 226, 235, 287, 287, 304], "ζ = 1/4*": [16, 16, 28, 59, 59, 62, 80, 80, 90, 172, 176, 176, 183, 185, 204, 212, 212, 224, 224, 225, 234, 287, 287, 303], "ζ = 1/2*": [31, 31, 54, 58, 59, 59, 71, 71, 84, 155, 182, 182, 188, 189, 212, 212, 214, 222, 224, 224, 233, 287, 287, 302], "ζ = 3/4*": [42, 42, 53, 56, 56, 65, 65, 72, 84, 135, 187, 187, 193, 194, 211, 211, 217, 221, 225, 225, 230, 287, 287, 301], "ζ = 1": [48, 48, 51, 52, 52, 63, 63, 72, 98, 121, 188, 188, 196, 197, 211, 211, 214, 224, 226, 226, 228, 287, 287, 301]}}, "density_of_states": {"bin_width_cm-1": 20, "percent_of_modes": [0, 2, 14, 14, 5, 2, 2, 6, 6, 7, 15, 16, 0, 0, 12, 0]}, "mean_frequency_cm-1": 161, "mean_frequency_by_element_cm-1": {"Mg": 247, "In": 120, "Sn": 135, "As": 167}, "debye_temperature_of_the_mean_frequency_K": 309, "widest_gap_cm-1": 48, "branch_groups": [{"branches": 21, "range_cm-1": [0, 235], "kinetic_energy_percent": {"As": 54, "In": 29, "Sn": 14}}, {"branches": 3, "range_cm-1": [283, 304], "kinetic_energy_percent": {"Mg": 76, "As": 24}}], "zero_point_energy_meV_per_atom": 30.0, "vibrational_free_energy_meV_per_atom": {"50 K": 29, "100 K": 24, "200 K": 2, "298 K": -31, "600 K": -174, "1000 K": -423}, "vibrational_entropy_J_per_K_mol_atoms": {"50 K": 5.5, "100 K": 13.9, "200 K": 27.3, "298 K": 36.4, "600 K": 53.2, "1000 K": 65.9}, "isochoric_heat_capacity_J_per_K_mol_atoms": {"50 K": 8.5, "100 K": 16.0, "200 K": 21.9, "298 K": 23.5, "600 K": 24.6, "1000 K": 24.8}, "isochoric_specific_heat_at_298_K_J_per_g_K": 0.279, "mean_on_site_force_constant_N_per_m": {"Mg": 96, "In": 130, "Sn": 167, "As": 146}, "rms_displacement_along_one_axis_at_298_K_Å": {"Mg": 0.121, "In": 0.113, "Sn": 0.104, "As": 0.105}, "rms_displacement_along_one_axis_at_0_K_Å": {"Mg": 0.061, "In": 0.042, "Sn": 0.039, "As": 0.044}, "rms_displacement_by_axis_at_298_K_Å": {"Mg": {"c": 0.122, "perpendicular to c": 0.12}, "In": {"c": 0.114, "perpendicular to c": 0.113}, "Sn": {"c": 0.098, "perpendicular to c": 0.106}, "As": {"c": 0.105, "perpendicular to c": 0.105}}}, "structure": {"cell": {"a": 6.075, "c": 12.02}, "sites": [["Mg", "2a", 0, 0, 0], ["In", "4d", 0, 0.5, 0.25], ["Sn", "2b", 0, 0, 0.5], ["As", "8i", 0.2493, 0.2493, 0.1229]], "relaxed_in": "r²SCAN+rVV10", "starting_structure": "a calculated one, made by putting other elements into a structure from the Materials Project or the Crystallography Open Database and relaxing it with the learned potential PET-OMat"}, "ground_state": {"method": "r²SCAN+rVV10", "program": "dft", "energy_above_hull_meV_per_atom": 0, "magnetic_order": "none"}, "notes_on_the_results": {"notes": ["For the interpolation, each force constant, apart from the dipoles' part, which is summed by Ewald's method, is shared among its pair's periodic images, with weights that fall as the seventh power of their distance, and the shares are then adjusted to meet Born and Huang's conditions of rotational invariance and zero stress. That leaves the modes at the superlattice's own wavevectors as they were calculated.", "The zone's boundary is listed only where a wave doubles the cell. The softest mode there has 40% of its kinetic energy on In, 38% on As and 21% on Sn.", "The dispersion's lines are in the reciprocal axes of the conventional cell, and run from Γ up to the wave that doubles the primitive cell. A point with * is interpolated, which is least sure for the lowest branches, and can make a real mode imaginary, or an imaginary one real. At ζ = 0 the longitudinal modes have their shift for that direction.", "The remaining notes are on the crystal's structure and ground state.", "At its size, the gap in r²SCAN+rVV10 is typically 20 to 40% too narrow, by our tests, and can be under half the real one."]}, "run_times": {"this_property": ["r²SCAN+rVV10 single point (8 atoms, 256 k-points): 20 s on 4 vCPUs (AMD EPYC).", "r²SCAN+rVV10 single point, 34 runs: from 13 s (8 atoms, 256 k-points) to 37 s (16 atoms, 128 k-points) on 16 vCPUs (AMD EPYC), summing to 15 min.", "r²SCAN DFPT permittivity and Born charges with their ground state (8 atoms, 200 k-points, further k-points of its own for the field's response): 39 s on 16 vCPUs (AMD EPYC).", "phonopy, phonon spectrum and thermal properties from given force constants (8 atoms): 2 s on 4 vCPUs (AMD EPYC).", "phonopy, phonon spectrum and thermal properties from given force constants (8 atoms): 12 s on 1 vCPU (Intel Xeon).", "phonopy, phonon density of states from given force constants (8 atoms): 3 s on 1 vCPU (Intel Xeon).", "phonopy, phonon dispersion from given force constants (8 atoms): 1 s on 1 vCPU (Intel Xeon).", "Together these used 4.2 vCPU-hours."]}}